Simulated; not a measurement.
{"formula": "CsLiCN2", "space_group": "P2/c", "property": "point defect", "of": {"defect": "O on N's site"}, "method": {"name": "r²SCAN supercell at one k-point, searched from several starting structures in PBEsol, corrected for its size, and set against HSE06's band edges", "program": "VASP 6.6.1, with our DFT code for the band edges and the permittivity, and pydefect 0.10.1 for the correction"}, "notes": ["Charges from +1 to −3 were calculated, in a supercell of 60 atoms whose images lie 10.2 Å apart. There, at one mean-value k-point, away from Γ, VASP relaxed 17 defect structures with PBEsol, and then, with r²SCAN, the best at each charge that the defect held. A relaxation stops, often at its first step in the second functional, once it is predicted to gain under 4 meV more in the first or 8 meV in the second, and that gain is counted. One that runs out of steps may have up to 50 meV left. The size correction (after Kumagai and Oba) uses a static permittivity of 9 to 49 by axis.", "Only the nearest neighbours are listed, so longer bonds may be left out.", "The remaining notes are on the crystal's structure and ground state.", "The gap in r²SCAN is typically 20 to 30% too narrow, by our tests."], "caution": "Some of these results are doubtful; see the notes after them.", "structure": {"cell": {"a": 6.224, "b": 4.709, "c": 5.969, "beta": 112.86}, "sites": [["Cs", "2e", 0, 0.2414, 0.25], ["Li", "2f", 0.5, 0.9938, 0.25], ["C", "2b", 0.5, 0.5, 0], ["N", "4g", 0.377, 0.2849, 0.9515]], "relaxed_in": "r²SCAN", "starting_structure": "a calculated one from the Alexandria database"}, "values": {"stable_charges": null, "transition_levels": null, "formation_energy_with_fermi_level_at_valence_band_top_eV": null, "formation_energy_with_fermi_level_in_mid_gap_eV": null}, "ground_state": {"method": "r²SCAN", "program": "our DFT code", "energy_above_hull_meV_per_atom": 51, "magnetic_order": "none"}, "notes_on_the_results": {"notes": ["The band edges are HSE06's, by our DFT code, 4.0 eV apart. Aligned by the mean electrostatic potential, HSE06's valence-band top lies 0.50 eV below r²SCAN's, and its conduction-band bottom 0.13 eV above r²SCAN's, whose gap is 3.38 eV with the supercell's settings. Unless it is said below, a deep level stays put while those edges move, so its depth changes by that edge's shift.", "The defect's levels aren't settled, since at a charge of −3 the whole cell rearranged. Started from the same rearrangement, the perfect supercell gains nothing that matters in PBEsol, so the rearrangement is the defect's own, and reaches too far for this cell.", "The study goes on without counting those runs of the defect, so none of the numbers below is settled. That leaves no calculated state at a charge of −3, though one there may be stable. It may lie far lower, so any formation energy below may be far too high, and any charge beyond those that were calculated is a guess. As the Fermi level rises through the gap, the defect's charge goes from +1 to 0, then −1. (+1/0) lies 2.14 eV above the valence-band top and 1.87 eV below the conduction-band bottom: its electron traps itself on and around one N (one with 1 C, 5 Cs and 2 Li neighbours). That comes from the closed shell's own orbital, counted from the band edge, which avoids the self-interaction that spreads such a carrier. This level moves with that edge, so HSE06's shift is no part of its depth. (0/−1) isn't settled: it comes out 3.23 eV above the valence-band top and 0.79 eV below the conduction-band bottom, but would move towards the trapped electron's level by as much as that one is too deep. The crossing (+1/−1) doesn't depend on that, and lies 2.68 eV above the valence-band top. A missing state could only deepen the donor level.", "At a charge of +1, it has 1 C at 1.22 Å, where N had 1 C at 1.23 Å. At a charge of −1, it has 2 Li at 1.86 to 1.92 Å and 2 Cs at 2.64 to 2.67 Å, where N had 1 C at 1.23 Å (of which 1 C is now 2.91 Å away), and lies 1.0 Å off the site, and one C atom has moved 0.9 Å away from the defect's site. At a charge of 0 the defect has the trapped electron. 34% of its orbital is on one N, with 30% on one C and 22% on one O nearby. The N's bond to C, of 1.19 Å, lengthens by 0.06 Å, its 2 bonds to Li, of 2.30 Å, shorten by between 0.06 and 0.09 Å, and its 5 bonds to Cs, of 3.14 to 3.77 Å, change by between −0.18 and +0.22 Å. At one C, the angle between its two bonds closes from 180° to 140°.", "Formation energy, not settled: 1.51 eV with the Fermi level in mid-gap (−0.49 eV at the valence-band top and 0.86 eV at the conduction-band bottom), under the conditions of growth that favour the defect most, with chemical potentials, counted from the elements at 0 K, of −4.22 eV for O and −1.03 eV for N, in equilibrium with N₂ gas at 1000 K and 1 bar, solid Cs₂CN₂ from the Materials Project, solid Li₂CN₂ from the Materials Project, solid CsC₈ from the Materials Project and solid Li₂O from the Materials Project. Where the energy is below zero, the defect would form until it had moved the Fermi level. These energies put the crystal 51 meV per atom above its competing phases of other formulas, so it is taken as level with them, which narrows the chemical potentials' range or fixes them.", "At a charge of 0 the defect can capture a hole from the valence-band top, which frees 2.14 eV. Its luminescence isn't settled, since its levels aren't, so these numbers are only for information. The atoms then move, by 4.3 amu^½ Å in mass-weighted distance, and give 2.15 eV to phonons, which is more than that, so it gives off no light. Of that relaxation, 0.45 eV is the correction for the cell's size, mostly for the ions' polarisation beyond it. The motion and its forces are only those within the cell. By the forces that set off that motion, the phonons' mean energy is 89 meV, and so the Huang–Rhys factor is 24. The two states' parabolas cross 0.00 eV up, which is the classical barrier to capture without light. Any error in HSE06's gap passes into these energies.", "At a charge of −3 at least one starting structure didn't settle, or rearranged the whole cell, and is left out.", "These further numbers aren't settled. A state at a charge of −3 isn't counted, since the whole cell rearranged. If it is counted, then by r²SCAN's own states, at +1, 0, −1, −2 and −3, without the trapped one, the uncounted state at a charge of −3 misses being stable by 0.73 eV."], "on_the_method": {"known_error": "Twenty donors' levels were 0.15 eV from measured ones on average, but the seven deeper than 0.1 eV were 0.4 off and the worst 1.4; formation energies were 0.5 eV off for Schottky and Frenkel pairs, nearly all in halides, and a like calculation of neutral oxygen vacancies was 0.8 eV off."}}, "run_times": {"this_property": ["Our DFT code, r²SCAN single point (10 atoms, 60 k-points): 9 s on 4 vCPUs (Intel Xeon).", "Our DFT code, HSE06 single point with band energies (10 atoms, 36 k-points, bands at 5 k-points): 46 s on 16 vCPUs (Intel Xeon).", "Our DFT code, r²SCAN single point with band energies (10 atoms, 126 k-points, bands at 4 k-points): 10 s on 4 vCPUs (Intel Xeon).", "Our DFT code, r²SCAN DFPT Γ-point phonons, permittivity and Born charges with their ground state (10 atoms, 60 k-points, further k-points of its own for the field's response): 19 s on 16 vCPUs (Intel Xeon).", "pydefect, finite-size charge corrections, 26 runs: 2 to 4 s each on 4 vCPUs (AMD EPYC), summing to 70 s.", "Its runs, timed or not, include those on the perfect crystal, and any on an element, but not those behind its hull of competing phases."]}}